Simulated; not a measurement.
{"step": "OH* → H* + O*", "face": "δ-Ni₂Si(100)", "about": "Part of a network of reactions for the thermal atomic layer deposition of Ni2Si on itself. The slab was cut from the crystal at rev-vdW-DF2's lattice (a = 5.016, b = 3.715, c = 7.040 Å), and is 6.9 Å thick, with its lowest 44% of atoms held and Ni outermost. In rev-vdW-DF2 it had the lowest surface energy, by only 1 to 3%, of 57 endings of 9 low-index faces that aren't polar, each in its smallest cell, at chemical potentials midway between those of the film's equilibria with its two neighbouring solids. In rev-vdW-DF2's tests of this slab with Cl, CO and an adatom, a finer k-mesh than the energies' moved an energy of adsorption by up to 0.007 eV (0.5%), a wider cell (where the site was the same) by 0.009 eV (0.7%), and more held layers by 0.07 eV (5.0%), where the percentages are of those energies' mean size. The film is taken to be this form of the crystal, though it may grow in another, or be amorphous.", "method": "Plane-wave PAW DFT in our DFT code. rev-vdW-DF2 made the structures and vibrations, from starts that learned potentials proposed, and r²SCAN+rVV10, optB88-vdW and RPBE are single points on those structures. optB88-vdW is close kin to rev-vdW-DF2, so their agreement shows little, and RPBE has no dispersion, so it binds large fragments too weakly. A star marks what is adsorbed. Each fragment is alone in its cell on a clean face, where a film that grows is crowded and rough. Energies are electronic, with no zero-point energy unless they say so. The slab is Ni48Si24, with its lowest 32 atoms held, in a cell of 1.05 nm² by 22.5 Å, with a dipole correction. Its k-mesh is 2×2 shifted for structures and 3×3 for energies, which are extrapolated from a Gaussian smearing of 0.2 eV. Each energy had a search for lower electronic states. rev-vdW-DF2's also tested for a magnet, and the other methods have spin only where it found one. Wavenumbers are with the slab held still, so by the reduced mass the stretch of a bond to one of its atoms is too low, by up to about half where that atom is much the lighter. Reactants and products are each at their lowest found, and apart, from runs that aren't among those timed here. Atoms count as bonded within 1.22 times the sum of their covalent radii plus 0.1 Å, and hollows of different stacking aren't told apart.", "search": "The learned potential PET-MAD began 18 scans and 40 guesses with the bonds half made, and refined the lowest, which it also tried at 24 other places. Another learned potential climbed from 32 copies of the lowest tops. DFT tried 3 of the lowest paths, and a lower one may exist. Moves between sites and conformers are taken to be faster than the step. One calculator jumped between all these structures, which is the likely cause of any warning on its trajectory's energy.", "known_errors": ["Against 15 barriers of small molecules on Ru, Rh, Ir and NiAl, derived from measurements (three are those of functionals that match molecular beams, one of them RPBE), the mean absolute error was 0.41 eV (46% of the mean size) in rev-vdW-DF2, 0.50 (55%) in r²SCAN+rVV10, 0.35 (39%) in optB88-vdW and 0.16 (18%) in RPBE. On average rev-vdW-DF2 put the 7 from the gas 0.56 eV (77%) too low, the 5 splittings on the surface 0.29 eV (31%) too low and the 3 recombinations 0.28 eV (22%) too high. In rev-vdW-DF2, 29 differences between them of over 0.2 eV (0.87 on average) were 58% off, and 86% had the right sign. So rev-vdW-DF2 missed our pass mark (0.2 eV and 25%, with differences under 50% off and 85% right in sign). RPBE met it. Trends between faces are barely tested. No measured case had a halogen, a precursor or a large ligand, or was on Mo or a silicide.", "A random 162 steps were searched again on PET-MAD alone, about three times as hard and from another seed. In rev-vdW-DF2 its top was over 0.1 eV lower (about 14% of a typical barrier) in 24, and that much higher in 11. Only 10 of the lower ones were converged saddles that lead to the products, and those were at most 0.5 eV lower.", "As a test of the program alone, VASP made r²SCAN+rVV10 single points on the same structures for 1099 steps of smaller fragments without spin. Its barriers differed from our DFT code's by a mean 0.004 eV (0.6% of their mean size), and by at most 0.03."], "outcome": "The top is a saddle that was converged on DFT's forces, with a negative curvature along its mode. DFT relaxations from its two sides gave the structures before and after it. Those could stop at 0.05 eV/Å, so either may be a shelf and no true minimum.", "top_above_the_reactants_eV": {"rev-vdW-DF2": 1.19, "r²SCAN+rVV10": 1.27, "optB88-vdW": 1.24, "RPBE": 1.28, "range": "0.09 eV, 7% of their mean size (0.08 eV without RPBE)"}, "reaction_energy_eV": {"rev-vdW-DF2": 0.12, "r²SCAN+rVV10": 0.11, "optB88-vdW": 0.13, "RPBE": 0.13, "range": "0.02 eV, 16% of their mean size (0.02 eV without RPBE)", "signs": "agree"}, "rates": {"about": "By transition-state theory, at kT/h over the highest in free energy of the top and the two sides, with no tunnelling, diffusion or count of equivalent paths. Where two fragments meet, a constant is per site, and is to be multiplied by both coverages. The adsorbate's atoms vibrate harmonically on a rigid slab, with imaginary modes and those under 50 cm⁻¹ raised to that, which understates the entropy of what is loosely bound.", "°C": [200, 300, 400], "forward": {"rev-vdW-DF2_zero_point_change_to_the_top_eV": -0.2, "rev-vdW-DF2_prefactor_over_the_top_at_300_°C_per_s": "6.6e+12", "log10_rate_constant_per_s": {"rev-vdW-DF2": [2.2, 4.1, 5.5], "r²SCAN+rVV10": [1.4, 3.4, 4.9], "optB88-vdW": [1.7, 3.7, 5.1], "RPBE": [1.3, 3.4, 4.8], "range": [0.9, 0.7, 0.7], "range_without_RPBE": [0.8, 0.7, 0.6]}}, "backward": {"rev-vdW-DF2_zero_point_change_to_the_top_eV": -0.08, "rev-vdW-DF2_prefactor_over_the_top_at_300_°C_per_s": "7.8e+12", "log10_rate_constant_per_s": {"rev-vdW-DF2": [2.3, 4.2, 5.5], "r²SCAN+rVV10": [1.3, 3.3, 4.8], "optB88-vdW": [1.8, 3.8, 5.2], "RPBE": [1.5, 3.5, 5.0], "range": [1.0, 0.9, 0.7], "range_without_RPBE": [1.0, 0.9, 0.7]}}}, "in_rev-vdW-DF2": {"apart": {"OH*": "O to 1 Ni and 1 Si", "H*": "H to 2 Ni", "O*": "O to 1 Ni and 1 Si"}, "along_the_path": {"before": {"eV_against_the_top_on_the_structures_mesh": -1.19, "parting_O1–H2_Å": 0.98, "bonded": "O to 1 Ni and 1 Si"}, "top": {"eV_against_the_top_on_the_structures_mesh": 0.0, "parting_O1–H2_Å": 1.45, "bonded": "O to 1 Ni and 1 Si"}, "after": {"eV_against_the_top_on_the_structures_mesh": -0.96, "parting_O1–H2_Å": 3.63, "bonded": "O to 1 Ni and 1 Si; H to 1 Ni and 1 Si"}}, "at_the_top": {"bonds_to_the_slab_Å": {"O1–Si(s)": [1.69], "O1–Ni(s)": [1.96]}, "bader_charge_e": -1.13, "bader_charges_e": {"O1": -1.27, "H2": 0.14}, "work_function_eV": {"clean": 4.95, "with_it": 5.09}, "d_band_centre_of_the_bonded_atoms_when_clean_eV": -1.33, "largest_move_of_a_slab_atom_Å": 0.2, "wavenumbers_cm-1": "1423i 187 351 589 627 846", "structure_Å": "O1 0.00 0.00 0.79; H2 -0.73 1.20 0.41; Si(s) -0.10 -0.97 -0.58; Ni(s) 1.62 0.82 0.07"}}, "run_times": ["a search for a fragment's poses with the learned potential PET-MAD (74 atoms): 180 s on 16 vCPUs (AMD EPYC).", "a search for a step's saddles with the learned potential PET-MAD (74 atoms): 813 s on 16 vCPUs (AMD EPYC).", "rev-vdW-DF2 search for a saddle and its ends in our DFT code, with the learned potential PET-MAD choosing the steps (74 atoms): 927 s on 16 vCPUs (AMD EPYC).", "rev-vdW-DF2 relaxation of a slab in our DFT code (72 atoms): 23 s on 16 vCPUs (AMD EPYC).", "rev-vdW-DF2 single point on a slab in our DFT code, with a search for lower electronic states, 3 runs (72 to 74 atoms): 21 to 200 s each on 16 vCPUs (AMD EPYC).", "r²SCAN+rVV10 single point on a slab in our DFT code, with a search for lower electronic states, 2 runs (72 to 74 atoms): 89 to 148 s each on 16 vCPUs (AMD EPYC).", "optB88-vdW single point on a slab in our DFT code, with a search for lower electronic states, 2 runs (72 to 74 atoms): 32 to 52 s each on 16 vCPUs (AMD EPYC).", "RPBE single point on a slab in our DFT code, with a search for lower electronic states, 2 runs (72 to 74 atoms): 26 to 39 s each on 16 vCPUs (AMD EPYC).", "searches for saddles and their ends with a learned potential, and not DFT (74 atoms): 15 s on one shared H100.", "rev-vdW-DF2 force constants of an adsorbate by finite differences in our DFT code (74 atoms): 164 s on 16 vCPUs (AMD EPYC)."]}